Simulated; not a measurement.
{"formula": "CsZn2(BO3)Cl2", "space_group": "R32", "property": "relaxed structure and formation energy", "method": {"name": "r²SCAN", "program": "dft", "known_error": "On oxides and halides in our tests, it missed measured formation enthalpies by 0.07 eV per atom and volumes by 1% on average. Its competing phases and elements may have used any of our builds. Put on one zero, their energies agreed within 0.13 meV per atom in nine of ten, but about one magnetic run in fifty ended in another state."}, "notes": ["A learned potential took the relaxation's first steps, and DFT finished it. No distortion of lower symmetry was looked for, except any that an order of spins or orbitals brings, so the crystal may be unstable against one.", "The hull is built from a list of measured and predicted phases of these elements, in the same method. Most of those were relaxed by a learned potential and then loosely by DFT, which in a few left the potential's cell as it was.", "The formation energy is relative to bcc Cs, hcp Zn, α-rhombohedral B, O₂ molecules and Cl₂ molecules.", "Our list of phases has no other structure of this formula, so none was compared.", "The gap in r²SCAN is typically 20 to 30% too narrow, by our tests."], "values": {"formation_energy_eV_per_atom": -2.047, "energy_above_hull_meV_per_atom": 11, "cohesive_energy_eV_per_atom": 4.37, "band_gap_eV": 4.4, "gap_is_direct": false, "least_direct_gap_eV": 4.81, "density_g_per_cm3": 3.14, "volume_Å3_per_atom": 23.12, "magnetic_order": "none", "dimensions_of_bonding": 3, "is_polar": false, "nearest_neighbours_Å": {"B–O": 1.38, "Zn–O": 1.95, "Zn–Cl": 2.26, "Cs–Cl": 3.44}, "neighbours": {"Cs": "6 Cl at 3.44 Å [CsCl₆ octahedron, angles 87 to 93°]", "Zn": "3 O at 1.95 Å and 1 Cl at 2.26 Å [ZnO₃Cl tetrahedron]", "B": "3 O at 1.38 Å", "O": "1 B at 1.38 Å and 2 Zn at 1.95 Å", "Cl": "1 Zn at 2.26 Å and 3 Cs at 3.44 Å"}, "shortest_distances_of_other_pairs_Å": {"Zn–Zn": 3.19}, "lowest_mixture_of_other_formulas": [{"formula": "Zn4B6O13", "space_group": "I-43m", "share_of_atoms": 0.426, "formation_energy_eV_per_atom": -2.308, "structure_is_from": "the Materials Project"}, {"formula": "Cs2ZnCl4", "space_group": "Pnma", "share_of_atoms": 0.389, "formation_energy_eV_per_atom": -1.985, "structure_is_from": "the Materials Project"}, {"formula": "ZnO", "space_group": "P6_3mc", "share_of_atoms": 0.185, "formation_energy_eV_per_atom": -1.636, "structure_is_from": "the Materials Project"}], "energy_above_that_mixture_meV_per_atom": 11}, "structure": {"cell": {"a": 4.992, "c": 28.923}, "sites": [["Cs", "3a", 0, 0, 0], ["Zn", "6c", 0, 0, 0.1905], ["B", "3b", 0, 0, 0.5], ["O", "9e", 0.2755, 0, 0.5], ["Cl", "6c", 0, 0, 0.2687]], "relaxed_in": "r²SCAN", "before_relaxation": {"source": "a calculated one from the Open Quantum Materials Database", "space_group": "R32", "cell": {"a": 5.02, "c": 28.266}, "sites": [["Cs", "3a", 0, 0, 0], ["Zn", "6c", 0, 0, 0.1918], ["B", "3b", 0, 0, 0.5], ["O", "9e", 0.2753, 0, 0.5], ["Cl", "6c", 0, 0, 0.2716]]}}, "notes_on_the_results": {"notes": ["Through its 3 O and 1 Cl, Zn shares corners with 3 Zn (Zn–O–Zn 110°) and 3 B. Through its 3 O, B shares corners with 6 Zn. That count leaves out Cs.", "The relaxed crystal is itself among the listed phases, one from our own calculations.", "No moments survive from a start with parallel spins.", "The band gap is indirect, from a point near k = (0.33, 0.33, 0) to Γ. The least direct gap lies at Γ. Here k is in the reciprocal axes of the conventional cell."]}, "run_times": {"relaxation_and_ground_state": ["r²SCAN single point, 2 runs (9 atoms): 9 s (49 k-points, spin-polarised) and 11 s (242 k-points) on 4 vCPUs (AMD EPYC).", "r²SCAN relaxation (9 atoms, 49 k-points, 5 steps): 12 s on 4 vCPUs (AMD EPYC).", "r²SCAN single point with band energies, 2 runs (9 atoms, 49 k-points): 7 s (bands at 14 k-points) and 16 s (bands at 57 k-points) on 4 vCPUs (AMD EPYC).", "Together these used 3.7 vCPU-minutes."]}}